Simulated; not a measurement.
{"material": "amorphous Ge₀.₉Mg₀.₁O₁.₉ on GaN", "family": "amorphous insulators on GaN and silicon carbide", "design": {"channel": "GaN", "host": "Ge", "guest": "Mg", "share": 0.1, "nitrogen": 0}, "what": "one cell of amorphous Ge₀.₉Mg₀.₁O₁.₉", "formula": "Mg4Ge36O76", "method": "Quenched from the melt with the learned potential PET-MAD, which also gave the vibrations, and relaxed with its cell in r²SCAN (our DFT code). The gap with vibrations is from one snapshot, so its difference from the gap at rest is noisy. A gap is at Γ. It passes over one filled level for every 20 anions, and up to as many empty ones that are spread over fewer than ten atoms. The optical permittivity is from r²SCAN in VASP.", "check_against_measurements": {"summary": "Barriers for holes were compared with 18 photoemission values from three groups, mostly of simple oxides on GaN. A change of insulator within one group's values was 0.63 eV off, against 1.03 eV for predicting no change, but among the metal oxides alone it was hardly better than predicting no change. Barriers for electrons failed the same check (1.6 eV off, no better than no change), and oxynitrides, the interface's own dipole and the other properties are unchecked.", "properties": {"barrier for holes": {"bar": "missed, with an error in a change of 0.63 eV, where 0.5 was allowed and predicting no change gives 1.03", "least_change_taken_as_resolved": "0.65 eV"}}, "failed": {"barrier for electrons": "an error in a change of 1.63 eV, against a bar of 0.50 and 1.60 for predicting no change"}}, "known_limit": "Against 12 measured cases on GaN and SiC, ten of this method's conduction edges were within about 0.8 eV, as often high as low. MgO's was about 3 eV too low, and that of an oxide of Al and Ti 1.5 eV too high. So a change in the barrier for electrons between insulators was no better than predicting none.", "caveats": ["By our own rule, a cell is partly crystallised if its cations' strongest Bragg peak is over half a perfect crystal's. Glassy ones have 0.15 to 0.4 of it, and some lie between.", "The hybrid's gaps of these glasses can miss those of real films by about 2 eV either way. Silica's is 9.9 eV against a measured 8.9 (Afanas'ev and Stesmans, 2000), and MgO's barriers on GaN are 2.3 eV for holes and 0.1 for electrons, against a measured 1.2 and 2.8 (Supardan and colleagues, 2019)."], "quench_ps": 14.4, "partly_crystallised": false, "density_g_cm3": 3.667, "optical_permittivity_zz": 2.641, "gap_ev": {"r2scan": 3.199, "hse06": 4.366, "dielectric_dependent_pbe0": 6.467, "dielectric_dependent_pbe0_with_vibrations": 6.207}, "cations": {"Ge": {"anions_around": 4.083, "median_bond_angstrom": 1.751}, "Mg": {"anions_around": 4.5, "median_bond_angstrom": 2.0}}, "largest_force_left_ev_angstrom": 0.047, "structure_from_learned_potential": {"lattice_angstrom": [[12.12, 0.0, 0.0], [0.0, 12.12, 0.0], [0.0, 0.0, 12.12]], "sites_fractional": [["O", 0.0629, 0.1913, 0.9254], ["O", 0.2054, 0.8466, 0.5434], ["O", 0.7912, 0.2879, 0.9236], ["O", 0.7261, 0.3427, 0.2824], ["Ge", 0.0244, 0.5646, 0.4832], ["O", 0.5892, 0.1679, 0.7343], ["O", 0.1278, 0.2898, 0.4894], ["Ge", 0.3695, 0.2156, 0.3358], ["Ge", 0.7268, 0.3975, 0.857], ["Ge", 0.5273, 0.6925, 0.6347], ["O", 0.152, 0.5184, 0.4231], ["Ge", 0.2515, 0.7632, 0.8752], ["Ge", 0.4248, 0.815, 0.2134], ["O", 0.4655, 0.562, 0.6517], ["Ge", 0.5265, 0.0396, 0.7046], ["O", 0.3751, 0.0544, 0.0259], ["Ge", 0.1058, 0.7894, 0.6319], ["Ge", 0.6994, 0.4722, 0.2242], ["Ge", 0.3298, 0.5579, 0.6002], ["Ge", 0.927, 0.5965, 0.2411], ["O", 0.2256, 0.5642, 0.688], ["O", 0.1705, 0.7852, 0.7601], ["O", 0.6755, 0.5786, 0.3199], ["O", 0.6696, 0.1036, 0.2362], ["Ge", 0.8367, 0.161, 0.5056], ["Ge", 0.8936, 0.895, 0.5455], ["O", 0.4918, 0.4932, 0.4009], ["O", 0.7954, 0.8054, 0.6005], ["O", 0.8061, 0.544, 0.1536], ["O", 0.5589, 0.0372, 0.4135], ["O", 0.3806, 0.6996, 0.8688], ["Ge", 0.0298, 0.3262, 0.5925], ["O", 0.8309, 0.0243, 0.5455], ["O", 0.477, 0.2625, 0.4193], ["O", 0.7899, 0.5209, 0.8954], ["O", 0.9361, 0.8529, 0.4145], ["Ge", 0.7794, 0.9395, 0.9556], ["Ge", 0.3352, 0.7926, 0.5262], ["O", 0.6237, 0.9477, 0.655], ["O", 0.2771, 0.3272, 0.3217], ["O", 0.6019, 0.243, 0.0523], ["O", 0.5837, 0.6945, 0.5004], ["O", 0.8598, 0.7329, 0.2161], ["O", 0.5976, 0.6548, 0.9985], ["O", 0.968, 0.4511, 0.5524], ["Ge", 0.8551, 0.8536, 0.2946], ["O", 0.0044, 0.5548, 0.7945], ["O", 0.7076, 0.221, 0.5308], ["O", 0.3304, 0.6525, 0.4884], ["O", 0.4066, 0.5211, 0.0112], ["O", 0.2355, 0.2276, 0.0864], ["O", 0.2314, 0.3923, 0.887], ["Mg", 0.2325, 0.9278, 0.0969], ["Ge", 0.098, 0.1868, 0.0585], ["O", 0.3234, 0.0964, 0.4003], ["O", 0.8606, 0.174, 0.3636], ["Mg", 0.7452, 0.6908, 0.0581], ["O", 0.006, 0.8925, 0.6363], ["O", 0.4068, 0.3212, 0.0268], ["O", 0.2003, 0.4541, 0.1174], ["O", 0.9242, 0.678, 0.9821], ["Ge", 0.7322, 0.1909, 0.0118], ["Ge", 0.9321, 0.5454, 0.9115], ["O", 0.5874, 0.4132, 0.8957], ["Ge", 0.5518, 0.6239, 0.379], ["O", 0.7233, 0.8897, 0.3392], ["O", 0.9842, 0.4576, 0.2488], ["O", 0.4696, 0.6976, 0.2891], ["O", 0.918, 0.9868, 0.9752], ["O", 0.1026, 0.3323, 0.7133], ["O", 0.8265, 0.1963, 0.1226], ["O", 0.9102, 0.9636, 0.2168], ["O", 0.3295, 0.4196, 0.53], ["O", 0.7346, 0.3618, 0.718], ["Ge", 0.0559, 0.4193, 0.1304], ["Ge", 0.3435, 0.0218, 0.8833], ["Ge", 0.5468, 0.3767, 0.0284], ["Ge", 0.4273, 0.017, 0.4647], ["O", 0.7824, 0.8823, 0.8224], ["O", 0.077, 0.8474, 0.0812], ["Ge", 0.3702, 0.186, 0.0828], ["Ge", 0.7081, 0.8432, 0.708], ["O", 0.5816, 0.4582, 0.1411], ["Ge", 0.6458, 0.2709, 0.6501], ["O", 0.9343, 0.2202, 0.5922], ["Ge", 0.459, 0.6615, 0.9913], ["O", 0.4188, 0.7897, 0.6456], ["O", 0.404, 0.8777, 0.4347], ["O", 0.4311, 0.182, 0.2112], ["Ge", 0.2112, 0.3893, 0.4332], ["Mg", 0.1379, 0.476, 0.7819], ["O", 0.4684, 0.9818, 0.8237], ["Ge", 0.4741, 0.3854, 0.4901], ["O", 0.424, 0.0551, 0.6035], ["O", 0.0381, 0.2768, 0.1516], ["O", 0.7055, 0.065, 0.9495], ["O", 0.1034, 0.0486, 0.1125], ["O", 0.5344, 0.9114, 0.2062], ["O", 0.7453, 0.8494, 0.0555], ["O", 0.3025, 0.8828, 0.2287], ["Ge", 0.986, 0.9618, 0.0967], ["O", 0.2658, 0.9017, 0.9296], ["O", 0.3978, 0.7568, 0.0814], ["O", 0.9978, 0.4536, 0.0025], ["Ge", 0.7703, 0.2058, 0.2557], ["Ge", 0.2915, 0.4313, 0.0084], ["Ge", 0.6211, 0.9817, 0.2952], ["O", 0.9329, 0.6168, 0.3864], ["O", 0.5399, 0.3615, 0.612], ["O", 0.1702, 0.6805, 0.9654], ["Mg", 0.1731, 0.2414, 0.8261], ["O", 0.0518, 0.6327, 0.1661], ["O", 0.047, 0.6717, 0.5755], ["O", 0.2822, 0.1278, 0.8189], ["O", 0.6271, 0.7242, 0.7312], ["Ge", 0.0529, 0.7088, 0.046]]}, "structure_after_r2scan": {"lattice_angstrom": [[11.946, -0.056, -0.426], [-0.056, 11.947, -0.088], [-0.426, -0.088, 12.479]], "sites_fractional": [["O", 0.077, 0.2054, 0.9321], ["O", 0.197, 0.833, 0.5556], ["O", 0.7834, 0.2676, 0.9365], ["O", 0.716, 0.3485, 0.2932], ["Ge", 0.0189, 0.5596, 0.4896], ["O", 0.5653, 0.1724, 0.7188], ["O", 0.1251, 0.2816, 0.4859], ["Ge", 0.3644, 0.2219, 0.3256], ["Ge", 0.7255, 0.3791, 0.8649], ["Ge", 0.5293, 0.6921, 0.6287], ["O", 0.1496, 0.5176, 0.4405], ["Ge", 0.2546, 0.7743, 0.8911], ["Ge", 0.4125, 0.8074, 0.2081], ["O", 0.4612, 0.5661, 0.6561], ["Ge", 0.5094, 0.0369, 0.6889], ["O", 0.447, 0.0764, 0.9995], ["Ge", 0.1038, 0.7811, 0.6443], ["Ge", 0.7015, 0.4777, 0.2291], ["Ge", 0.3247, 0.557, 0.5942], ["Ge", 0.9429, 0.5927, 0.241], ["O", 0.2172, 0.5683, 0.6715], ["O", 0.1675, 0.7818, 0.7739], ["O", 0.6728, 0.5874, 0.3174], ["O", 0.655, 0.105, 0.2497], ["Ge", 0.8323, 0.1546, 0.509], ["Ge", 0.8913, 0.8865, 0.5484], ["O", 0.4875, 0.4896, 0.391], ["O", 0.792, 0.8044, 0.608], ["O", 0.8165, 0.5327, 0.1644], ["O", 0.5511, 0.0171, 0.4168], ["O", 0.3828, 0.7074, 0.8748], ["Ge", 0.0334, 0.3174, 0.5876], ["O", 0.8235, 0.014, 0.5345], ["O", 0.4683, 0.2573, 0.4266], ["O", 0.7946, 0.5036, 0.9007], ["O", 0.9286, 0.8394, 0.423], ["Ge", 0.7793, 0.96, 0.9469], ["Ge", 0.3264, 0.7911, 0.5207], ["O", 0.6198, 0.9568, 0.6478], ["O", 0.2687, 0.3338, 0.3218], ["O", 0.5915, 0.2535, 0.0617], ["O", 0.5891, 0.6824, 0.5041], ["O", 0.863, 0.7297, 0.2167], ["O", 0.6176, 0.6789, 0.995], ["O", 0.9639, 0.4411, 0.5491], ["Ge", 0.8533, 0.8495, 0.2983], ["O", 0.006, 0.5518, 0.8057], ["O", 0.7033, 0.2118, 0.536], ["O", 0.3297, 0.6488, 0.4848], ["O", 0.4292, 0.5176, 0.9929], ["O", 0.2553, 0.127, 0.0803], ["O", 0.2313, 0.4061, 0.8802], ["Mg", 0.2083, 0.9547, 0.0997], ["Ge", 0.1087, 0.1751, 0.0605], ["O", 0.3167, 0.0937, 0.3683], ["O", 0.8549, 0.1803, 0.3748], ["Mg", 0.7717, 0.6985, 0.0625], ["O", 0.007, 0.8905, 0.6418], ["O", 0.3951, 0.3228, 0.0265], ["O", 0.2238, 0.4718, 0.1093], ["O", 0.9267, 0.6662, 0.9888], ["Ge", 0.7167, 0.1878, 0.0287], ["Ge", 0.9383, 0.5342, 0.917], ["O", 0.5857, 0.4033, 0.8941], ["Ge", 0.5502, 0.6229, 0.3783], ["O", 0.7148, 0.8775, 0.327], ["O", 0.0186, 0.4601, 0.245], ["O", 0.4604, 0.7061, 0.3021], ["O", 0.9022, 0.0378, 0.9848], ["O", 0.1118, 0.3319, 0.7065], ["O", 0.8134, 0.1996, 0.1421], ["O", 0.9095, 0.9622, 0.2309], ["O", 0.332, 0.417, 0.5276], ["O", 0.7401, 0.3409, 0.7318], ["Ge", 0.0835, 0.4227, 0.1301], ["Ge", 0.3595, 0.0298, 0.8852], ["Ge", 0.5388, 0.3898, 0.0232], ["Ge", 0.4119, 0.013, 0.4483], ["O", 0.7787, 0.9025, 0.8193], ["O", 0.0563, 0.8611, 0.0643], ["Ge", 0.3932, 0.1796, 0.0781], ["Ge", 0.705, 0.8524, 0.7038], ["O", 0.5882, 0.4726, 0.1328], ["Ge", 0.6431, 0.2669, 0.6475], ["O", 0.9398, 0.2075, 0.5958], ["Ge", 0.4765, 0.6677, 0.9873], ["O", 0.4286, 0.7993, 0.6288], ["O", 0.3641, 0.8771, 0.4194], ["O", 0.4366, 0.2095, 0.2109], ["Ge", 0.2048, 0.3847, 0.4331], ["Mg", 0.1382, 0.4824, 0.7691], ["O", 0.4571, 0.9735, 0.8006], ["Ge", 0.4757, 0.3885, 0.4858], ["O", 0.4057, 0.0504, 0.5833], ["O", 0.1003, 0.281, 0.1553], ["O", 0.6751, 0.0572, 0.972], ["O", 0.072, 0.0532, 0.1274], ["O", 0.5146, 0.9165, 0.2045], ["O", 0.81, 0.8621, 0.0475], ["O", 0.2838, 0.8657, 0.204], ["Ge", 0.951, 0.9608, 0.099], ["O", 0.2768, 0.9158, 0.941], ["O", 0.4063, 0.732, 0.0864], ["O", 0.0037, 0.4435, 0.0104], ["Ge", 0.7582, 0.2097, 0.2681], ["Ge", 0.2986, 0.4433, 0.999], ["Ge", 0.6112, 0.9769, 0.2985], ["O", 0.9323, 0.6029, 0.3814], ["O", 0.5612, 0.3794, 0.6003], ["O", 0.1755, 0.693, 0.9782], ["Mg", 0.1762, 0.2467, 0.8275], ["O", 0.0622, 0.6481, 0.1733], ["O", 0.0259, 0.669, 0.5837], ["O", 0.2877, 0.1348, 0.8257], ["O", 0.6288, 0.7306, 0.7304], ["Ge", 0.057, 0.7161, 0.0517]]}, "run_times": ["r²SCAN and HSE06 on the channel's crystal in our DFT code (4 atoms): 11 s on 16 vCPUs (Intel Xeon).", "melt, quench and vibrations of the glass with PET-MAD, 6 runs (116 atoms): 2,576 to 3,053 s each on 4 vCPUs (AMD EPYC).", "r²SCAN relaxation of the glass in our DFT code, 6 runs (116 atoms): 198 to 528 s each on 16 vCPUs (AMD EPYC, Intel Xeon).", "levels of the glass in our DFT code, once with HSE06 and twice with dielectric-dependent PBE0, 6 runs (116 atoms): 455 to 645 s each on 16 vCPUs (AMD EPYC).", "melt and quench of the insulator on the channel with PET-MAD, 10 runs (296 atoms): 809 to 2,228 s each on 16 vCPUs (AMD EPYC, Intel Xeon).", "r²SCAN relaxation of the stack in our DFT code, 10 runs (386 atoms): 384 to 1,216 s each on 16 vCPUs (Intel Xeon)."]}